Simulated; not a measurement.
{"molecule": "MoCp(CO)3", "what": "The cross section and rate for the ionisation of tricarbonyl(cyclopentadienyl)molybdenum by electrons, with its polarisability, in the gas", "formula": "C8H5MoO3", "ligands": {"Cp": "cyclopentadienyl", "CO": "carbonyl"}, "about": "Each species is calculated as one molecule in vacuum, in its lowest form found. Molecules are chosen to fill series, and some have never been made.", "series": ["The ions of Mo(CO)3X, in the gas", "The ions of MoCp(CO)ₙ, in the gas"], "method": {"structure": "The lowest form found of the neutral, a doublet, from starts that the learned potential OrbMol-v2 proposed. It was relaxed in ωB97X-D3(BJ), in PySCF.", "cross_section": "The binary-encounter-Bethe (BEB) model of Kim and Rudd (Phys. Rev. A 50, 3954), a formula with no fitted constant, on the binding and kinetic energies of Hartree–Fock orbitals from PySCF 2.15.1. Those are in def2-TZVP. The level with the largest share (77%) of the orbital that ωB97X-D3(BJ)'s ion lacks is moved to ωB97M-V's vertical ionisation energy, as is any that lies above that, and the others keep Hartree–Fock's energies, which are often too deep. The rates depend strongly on those levels, so they're rougher than the peak. It's the total over all the ions that a collision gives, but leaves out excitation followed by autoionisation. Orbitals of like energies are listed together. Atoms beyond Ne have that basis uncontracted, and SBKJC core potentials, after Huo and Kim (Chem. Phys. Lett. 319, 576). Ionisation from those cores is left out.", "on_G₀W₀'s_levels": "The same sum, on ωB97X-D3(BJ)'s orbitals in that basis, with their binding energies from PySCF's G₀W₀ (density-fitted, by analytic continuation), and with no level moved. Each estimates a band of the photoelectron spectrum, without spin–orbit coupling, though beyond about 20 eV a real band often breaks up into satellites. Levels that DFT puts deeper than 40 eV only keep DFT's energies, and are marked so. A level's make-up is Löwdin's, in the free atoms' orbitals. Each spin has levels of its own, which only roughly stand for the ion's multiplets.", "dipole_and_polarisability": "ωB97M-V without its VV10 term, in PySCF, with all electrons in x2c-TZVPPall and diffuse functions. The polarisability is the electronic part alone, from the dipole in small static fields."}, "checks_against_measurements": ["On 1 measured peak cross section of a transition metal's compound, BEB on Hartree–Fock's levels is off by 0.30 Å² (2.0%), but that is too few to judge. BEB on G₀W₀'s levels is off by 9.7%.", "The rates, and the cross sections away from the peak, aren't checked.", "On 23 measured first photoelectron bands of transition metals' compounds (mostly closed shells), G₀W₀ is off by a mean of 0.25 eV (2.6%) and at most 0.7 eV, which passes the limit of 5% that was set beforehand. Their deeper levels aren't checked.", "On 16 measured polarisabilities (of hydrides, halides, three metallocenes and OsO4), ωB97M-V is off by a mean of 0.31 Å³ (3.6%), which passes the limit of 6% that was set beforehand, as do its trends. It had no case like this one, so this counts as unchecked."], "doubts": ["Some of these results are doubtful; see the notes after them."], "vertical_ionisation_energy_eV": {"ωB97M-V": 7.64, "PBE0-D3(BJ)": 7.77, "r²SCAN-D4": 7.8, "B2GP-PLYP-D3(BJ)": 7.82}, "Hartree–Fock_orbitals_[binding_eV,kinetic_eV,electrons]": [[8.3, 44.6, 1], [8.5, 44.9, 1], [8.6, 39.1, 1, "moved to the ionisation energy"], [8.9, 44.8, 2], [10.1, 31.6, 3], [10.7, 36.7, 1], [14.7, 30.9, 2], [15.0, 36.7, 4], [15.7, 36.5, 4], [16.4, 51.8, 3], [16.7, 51.2, 4], [17.1, 51.2, 6], [17.5, 50.2, 3], [18.1, 47.1, 2], [20.0, 26.2, 2], [20.8, 36.7, 4], [21.4, 68.6, 4], [21.9, 63.9, 2], [26.9, 41.3, 4], [32.6, 38.8, 2], [40.5, 77.2, 6], [49.4, 49.6, 2], [50.6, 49.0, 3], [51.3, 49.2, 1], [81.5, 32.7, 2], [307.5, 436.0, 16], [561.6, 794.4, 6]], "BEB_cross_section_Å²": {"8 eV": 0.0386, "10 eV": 0.691, "12 eV": 1.95, "15 eV": 3.7, "20 eV": 7.6, "30 eV": 14.6, "50 eV": 20.8, "70 eV": 22.6, "100 eV": 22.5, "200 eV": 18.6, "500 eV": 11.2, "1000 eV": 6.89}, "its_peak": {"eV": 82, "Å²": 22.8}, "BEB_rate_coefficient_for_Maxwellian_electrons_m³_per_s": {"kT = 2 eV": {"value": 9.5e-16, "with_the_methods'_highest_and_lowest_ionisation_energies": [9.2e-16, 9.5e-16]}, "kT = 3 eV": {"value": 5.8e-15, "with_the_methods'_highest_and_lowest_ionisation_energies": [5.7e-15, 5.8e-15]}, "kT = 5 eV": {"value": 3.2e-14, "with_the_methods'_highest_and_lowest_ionisation_energies": [3.1e-14, 3.2e-14]}, "kT = 10 eV": {"value": 1.5e-13, "with_the_methods'_highest_and_lowest_ionisation_energies": [1.5e-13, 1.5e-13]}}, "on_G₀W₀'s_levels": {"G₀W₀_levels_[binding_eV,kinetic_eV,electrons,make-up]": [[7.7, 46.3, 3, "59% Mo 4d, 21% C 2p"], [8.0, 47.6, 2, "64% Mo 4d"], [9.8, 33.6, 3, "81% C 2p"], [10.1, 36.1, 1, "69% C 2p, 24% Mo 4d"], [13.3, 35.8, 2, "75% C 2p"], [13.7, 37.4, 4, "77% C 2p"], [14.1, 41.5, 4, "56% C 2p"], [14.5, 47.1, 2, "38% C 2p, 29% O 2p"], [14.7, 52.2, 3, "52% O 2p, 29% C 2p"], [15.1, 51.7, 7, "56% O 2p, 31% C 2p"], [15.4, 49.5, 5, "53% O 2p, 35% C 2p"], [15.6, 49.4, 1, "41% O 2p, 35% C 2p"], [18.1, 34.9, 1, "45% C 2p, 23% H 1s"], [18.1, 51.7, 1, "31% O 2p, 25% C 2p"], [18.1, 60.2, 1, "41% O 2p"], [18.2, 42.9, 1, "35% C 2p"], [18.3, 67.8, 2, "49% O 2p, 20% C 2s"], [18.5, 61.1, 2, "38% O 2p, 27% C 2s"], [18.6, 38.1, 4, "46% C 2p, 25% C 2s"], [23.1, 42.2, 4, "55% C 2s, 29% C 2p"], [27.5, 39.4, 2, "62% C 2s, 24% C 2p"], [33.9, 78.3, 6, "58% O 2s"], [45.0, 49.4, 6, "96% Mo 4p", "DFT's"], [72.0, 33.0, 2, "93% Mo 4s", "DFT's"], [281.3, 435.4, 16, "99% C 1s", "DFT's"], [524.8, 793.7, 6, "100% O 1s", "DFT's"]], "BEB_cross_section_Å²": {"8 eV": 0.0964, "10 eV": 1.08, "12 eV": 2.49, "15 eV": 4.68, "20 eV": 10.0, "30 eV": 18.1, "50 eV": 24.9, "70 eV": 26.7, "100 eV": 26.3, "200 eV": 21.4, "500 eV": 12.8, "1000 eV": 7.83}, "its_peak": {"eV": 78, "Å²": 26.8}, "BEB_rate_coefficient_for_Maxwellian_electrons_m³_per_s": {"kT = 2 eV": 1.3e-15, "kT = 3 eV": 7.8e-15, "kT = 5 eV": 4.1e-14, "kT = 10 eV": 1.9e-13}, "agreement": "Its first level, at 7.64 eV, is within 1% of ωB97M-V's vertical ionisation energy without its spin–orbit shift. Its peak is 17% above that on Hartree–Fock's levels, and its rate at kT = 3 eV is 33% above theirs."}, "in_ωB97M-V": {"dipole_moment_D": 3.56, "mean_polarisability_Å³": 20.6}, "atoms_in_ωB97X-D3(BJ)_Å": "Mo 0.000 0.000 0.000; C 1.433 -1.841 -0.232; C 1.214 -1.263 -1.513; C -0.177 -1.409 -1.828; C -0.803 -2.077 -0.739; C 0.190 -2.349 0.244; H 2.389 -1.904 0.287; H 1.974 -0.823 -2.156; H -0.661 -1.098 -2.753; H -1.856 -2.348 -0.675; H 0.027 -2.854 1.196; C -1.766 0.748 0.571; O -2.796 1.161 0.864; C 0.074 1.609 -1.137; O 0.126 2.529 -1.825; C 1.181 1.070 1.210; O 1.894 1.672 1.878", "notes_on_the_results": {"doubts": ["In ωB97M-V, MoCp(CO)3⁺ at the neutral's structure is a mixture of spins (⟨S²⟩ is 0.39, against 0.00 for a pure singlet), and no energy is corrected for that."]}, "run_times": ["ωB97X-D3(BJ) relaxations of a neutral species, with its vibrations, and its single points in four functionals and with spin–orbit coupling, and its ions at that structure, its Hartree–Fock orbitals and its dipole in small fields, in PySCF (17 atoms): 2,734 s on 16 vCPUs (AMD EPYC).", "ωB97X-D3(BJ) single points of a neutral and its cation, with the neutral's Hartree–Fock orbitals and G0W0 levels, in PySCF (17 atoms): 766 s on 16 vCPUs (Intel Xeon)."]}